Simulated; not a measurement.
{"material": "amorphous Al₅₆Hf₄₄ oxynitride with 30% N", "family": "amorphous high-κ oxides", "design": {"base": "Al", "second": "Hf", "second_percent": 44, "third": null, "third_percent": 0, "fourth": null, "fourth_percent": 0, "nitrogen": 30}, "nominal_atomic_percent": {"Al": 22.44, "Hf": 17.63, "N": 17.98, "O": 41.95}, "method": "One cell of this glass, which learned potentials quenched from the melt and DFT then relaxed. One cell's values scatter about the glass's. Springs kept the hot anions from pairing. So fast a quench leaves more disorder than a real glass has, and the composition may really crystallise or unmix. VASP then calculated the cells in r²SCAN+rVV10 at one k-point, without spin. A cell counts as relaxed if no force is over 0.15 eV/Å. A learned potential proposes how the ions follow a strain or a field, and directions in which it slides are pinned. That can leave one cell's modulus a fifth too high. The moduli are Voigt's averages, an upper bound. Neighbours are counted within 1.32 times the cation's usual distance to its three nearest anions, and their means are over the cations. The mean bond length averages each kind of bond's median. The formation energy is from the elements' crystals and molecules, whose runs had their own cutoff and k-meshes, with no correction. The electrons' responses are plain r²SCAN's. The spectrum is of independent electrons on a finer mesh, with the empty bands raised by HSE06's shift. Tauc's line is fitted where α is 30,000 to 200,000 per cm, and no gap is given where it ends well below the cells' lowest transitions. The index is at 633 nm, from ε∞ in a finite field, with that spectrum's dispersion.", "check_against_measurements": {"summary": "Against measurements on dense films and bulk glasses of oxides and oxynitrides, this method's mean error, and its root-mean-square error in a change, were: density 1% low and 5% (45 cases); Young's modulus 18% low and 21% (29 cases); index 1% high and 3% (34 cases); dielectric constant κ 3% low and 37% (76 cases); Tauc gap 13% low and 23% (31 cases, and 1 with no value). Over amorphous materials of all sorts, they were 1% high and 2% for 50 bond lengths, and 1% high and 13% for 53 coordination numbers. No formation energy or thermal conductivity was compared.", "properties": {"density": {"bar": "met", "least_change_taken_as_resolved": "12%"}, "Young's modulus": {"bar": "missed, with an error in a change of 21% (23% among films), against a bar of 11% and 64% for predicting no change", "least_change_taken_as_resolved": "26%"}, "refractive index": {"bar": "missed, with an error in a change of 4.1% among films, against a bar of 3.5% and 19% for predicting no change", "least_change_taken_as_resolved": "7%"}, "dielectric constant κ": {"bar": "missed, with an error in a change of 37% (45% among films), against a bar of 15% and 90% for predicting no change", "least_change_taken_as_resolved": "57%"}, "Tauc gap": {"bar": "missed, with an error in a change of 23%, against a bar of 9% and 39% for predicting no change", "least_change_taken_as_resolved": "26%"}, "mean bond length": {"bar": "missed, with an error in a change of 2.7% among films, against a bar of 2% and 22% for predicting no change", "least_change_taken_as_resolved": "4%"}, "mean coordination number": {"bar": "missed, with an error in a change of 13% (15% among films), against a bar of 10% and 69% for predicting no change", "least_change_taken_as_resolved": "17%"}}}, "atoms_in_the_cell": {"Al": 22, "Hf": 18, "N": 18, "O": 42}, "density_g_per_cm3": 6.667, "youngs_modulus_gpa": 183.315, "mean_coordination": 5.025, "mean_bond_length_angstrom": 1.987, "formation_energy_ev_per_atom": -2.809, "static_dielectric_constant": 14.724, "refractive_index": 2.085, "tauc_gap_ev": 3.891, "bulk_modulus_gpa": 152.331, "shear_modulus_gpa": 70.537, "electronic_dielectric_constant": 4.182, "hse06_gap_between_levels_at_gamma_ev": 3.401, "failures": [], "structure_from_the_learned_potential": {"cubic_cell_side_angstrom": 10.576, "positions_angstrom": {"Al": [[10.264, 2.126, 2.005], [9.158, 2.329, 9.067], [8.176, 0.21, 6.386], [9.572, 8.29, 2.294], [2.688, 9.064, 6.786], [0.785, 9.605, 1.213], [10.285, 0.62, 4.348], [0.455, 0.713, 7.352], [2.465, 5.091, 0.474], [8.405, 0.22, 1.496], [5.064, 10.285, 5.556], [6.51, 1.941, 7.222], [5.024, 3.2, 9.292], [1.341, 6.635, 8.478], [7.223, 1.508, 3.833], [1.936, 8.925, 4.229], [7.647, 6.576, 2.078], [2.213, 1.391, 3.114], [1.131, 6.581, 2.968], [10.065, 8.583, 6.246], [7.4, 4.355, 4.325], [3.778, 2.661, 5.605]], "Hf": [[2.774, 5.425, 5.173], [3.903, 0.675, 8.198], [4.54, 3.257, 2.321], [5.751, 5.887, 10.281], [7.538, 3.336, 1.119], [4.45, 6.995, 2.573], [5.095, 10.108, 2.294], [9.763, 8.697, 9.497], [3.162, 8.458, 10.177], [10.054, 5.323, 0.151], [6.241, 8.241, 7.939], [8.834, 5.65, 7.5], [7.166, 7.713, 4.872], [5.653, 5.185, 7.1], [0.091, 3.558, 5.062], [7.103, 0.336, 9.728], [1.514, 3.741, 8.041], [2.663, 1.503, 0.332]], "N": [[4.82, 1.425, 6.36], [6.638, 10.476, 1.169], [8.165, 1.206, 7.952], [1.396, 5.077, 9.568], [3.823, 1.172, 1.967], [7.696, 9.072, 9.002], [1.036, 0.924, 1.379], [5.61, 3.721, 0.426], [9.501, 9.479, 0.911], [0.704, 8.4, 2.879], [10.018, 6.766, 8.822], [3.245, 10.417, 9.944], [6.624, 3.114, 3.065], [8.959, 1.073, 3.04], [5.574, 1.388, 9.046], [8.473, 1.676, 0.146], [1.14, 8.412, 10.415], [8.784, 7.283, 6.161]], "O": [[2.148, 3.327, 6.076], [2.107, 0.173, 7.187], [7.71, 5.319, 0.65], [4.066, 5.073, 3.219], [6.967, 6.2, 8.476], [5.458, 8.327, 3.655], [6.774, 9.548, 6.102], [2.704, 7.124, 3.902], [2.489, 7.959, 8.185], [0.353, 2.042, 8.571], [3.779, 6.251, 0.61], [9.057, 3.938, 4.163], [2.897, 3.492, 1.012], [1.179, 5.661, 1.51], [1.003, 5.269, 4.259], [7.357, 4.768, 6.062], [6.1, 7.05, 1.362], [5.841, 0.346, 3.988], [9.739, 3.675, 1.322], [0.72, 2.428, 3.456], [4.431, 4.337, 5.758], [9.413, 6.648, 1.669], [7.035, 5.94, 3.646], [1.414, 0.084, 4.05], [10.259, 9.691, 7.734], [5.035, 7.696, 9.425], [3.142, 2.603, 8.902], [3.672, 8.68, 1.678], [9.357, 9.941, 5.293], [8.068, 8.176, 3.121], [1.207, 8.434, 5.823], [10.351, 4.351, 6.927], [3.355, 2.545, 3.943], [3.47, 9.441, 5.122], [4.529, 4.958, 8.83], [10.461, 1.58, 5.875], [6.296, 3.493, 7.981], [4.526, 9.46, 7.351], [2.058, 5.721, 7.011], [5.682, 7.036, 6.227], [7.469, 1.652, 5.572], [9.111, 4.118, 9.228]]}}, "structure_relaxed_by_dft": {"cubic_cell_side_angstrom": 10.562, "positions_angstrom": {"Al": [[10.255, 2.144, 1.99], [9.142, 2.328, 9.058], [8.174, 0.198, 6.376], [9.563, 8.292, 2.276], [2.677, 9.035, 6.773], [0.779, 9.618, 1.217], [10.277, 0.639, 4.337], [0.44, 0.714, 7.348], [2.459, 5.086, 0.475], [8.4, 0.251, 1.497], [5.061, 10.249, 5.542], [6.509, 1.922, 7.216], [5.032, 3.179, 9.276], [1.349, 6.596, 8.418], [7.209, 1.505, 3.836], [1.934, 8.911, 4.216], [7.631, 6.588, 2.061], [2.198, 1.398, 3.099], [1.142, 6.567, 2.974], [10.048, 8.571, 6.232], [7.38, 4.361, 4.317], [3.763, 2.632, 5.604]], "Hf": [[2.802, 5.394, 5.132], [3.897, 0.649, 8.18], [4.529, 3.249, 2.333], [5.742, 5.876, 10.274], [7.532, 3.325, 1.13], [4.454, 6.997, 2.579], [5.087, 10.103, 2.297], [9.751, 8.678, 9.488], [3.151, 8.434, 10.178], [10.041, 5.329, 0.13], [6.23, 8.213, 7.925], [8.805, 5.621, 7.5], [7.154, 7.691, 4.87], [5.628, 5.167, 7.099], [0.08, 3.568, 5.055], [7.095, 0.326, 9.723], [1.529, 3.719, 8.019], [2.678, 1.506, 0.327]], "N": [[4.829, 1.407, 6.349], [6.629, 10.533, 1.19], [8.165, 1.186, 7.95], [1.417, 5.069, 9.538], [3.812, 1.183, 1.99], [7.678, 9.041, 9.006], [1.041, 0.941, 1.379], [5.602, 3.685, 0.43], [9.482, 9.495, 0.917], [0.708, 8.375, 2.867], [10.016, 6.742, 8.82], [3.31, 10.398, 9.956], [6.604, 3.114, 3.07], [8.944, 1.11, 3.037], [5.584, 1.38, 9.007], [8.483, 1.675, 0.147], [1.135, 8.457, 10.396], [8.752, 7.279, 6.184]], "O": [[2.137, 3.31, 6.068], [2.093, 0.163, 7.191], [7.663, 5.305, 0.666], [4.065, 5.069, 3.231], [6.951, 6.185, 8.472], [5.46, 8.335, 3.667], [6.769, 9.529, 6.098], [2.71, 7.114, 3.908], [2.482, 7.938, 8.175], [0.35, 2.04, 8.57], [3.774, 6.241, 0.632], [9.043, 3.978, 4.141], [2.895, 3.489, 1.021], [1.169, 5.667, 1.501], [1.014, 5.246, 4.239], [7.351, 4.774, 6.056], [6.087, 7.075, 1.351], [5.83, 0.348, 3.985], [9.737, 3.69, 1.312], [0.704, 2.416, 3.463], [4.433, 4.295, 5.756], [9.367, 6.699, 1.552], [7.006, 5.937, 3.624], [1.414, 0.081, 4.033], [10.23, 9.674, 7.72], [5.013, 7.667, 9.407], [3.142, 2.577, 8.896], [3.662, 8.674, 1.695], [9.353, 9.931, 5.276], [8.075, 8.145, 3.126], [1.199, 8.421, 5.811], [10.335, 4.344, 6.927], [3.324, 2.559, 3.943], [3.463, 9.424, 5.117], [4.52, 4.929, 8.83], [10.45, 1.585, 5.87], [6.302, 3.487, 7.962], [4.525, 9.431, 7.335], [2.084, 5.695, 6.978], [5.663, 7.015, 6.207], [7.468, 1.645, 5.571], [9.057, 4.113, 9.222]]}}, "run_times": ["melt and quench on the learned potential PET-MAD-S 1.6 (with VASP's single points, to correct its pressure), 5 runs (97 to 102 atoms): 5,913 to 11,270 s each on 4 vCPUs (AMD EPYC, Intel Xeon).", "r²SCAN+rVV10 relaxation in VASP, 6 runs (97 to 102 atoms): 201 to 772 s each on 16 vCPUs (AMD EPYC, Intel Xeon).", "r²SCAN response to a field in VASP, 4 runs (100 to 102 atoms): 997 to 2,195 s each on 16 vCPUs (AMD EPYC).", "r²SCAN+rVV10 force constants in VASP, 4 runs (100 to 102 atoms): 431 to 805 s each on 16 vCPUs (AMD EPYC, Intel Xeon).", "r²SCAN+rVV10 elastic constants in VASP, 6 runs (97 to 102 atoms): 708 to 1,314 s each on 16 vCPUs (AMD EPYC, Intel Xeon).", "HSE06 levels in VASP, 4 runs (100 to 102 atoms): 158 to 225 s each on 16 vCPUs (AMD EPYC).", "r²SCAN optical spectrum in VASP, 4 runs (100 to 102 atoms): 356 to 676 s each on 16 vCPUs (AMD EPYC, Intel Xeon).", "melt and quench on the learned potential PET-MAD-S 1.6 (100 atoms): 3,540 s on 4 vCPUs (Intel Xeon)."]}